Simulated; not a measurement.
{"film": "amorphous In–Zn oxide (In:Zn = 1:3)", "defect": "one H in an oxygen vacancy", "method": "Plane-wave PAW DFT in VASP 6.6.1, with the potentials In_d, Ga_d_GW, Zn, O and H, at 450 eV, in a periodic amorphous cell of about 72 metal atoms, made self-consistent at the one k-point (¼, ¼, ¼). Each run begins with a rough one in PBEsol, which in a charged cell gives a BRMIX warning, as it starts from neutral atoms. Every run is a single point at a structure that r²SCAN relaxed in our DFT code, in a cell that a learned potential had quenched. A defect's structure is a minimum from a search about one site. It needn't be the lowest there, nor its charge the stable one. The cell has one defect for about 100 O, and a uniform background cancels any charge. Its O are matched to the perfect film's by the least movement, which also names any vacant site, and a distance from the defect is from the nearest of that site and its H. r²SCAN and LAK are meta-GGAs, and HSE06 is a screened hybrid. A quadrupole coupling, as NMR sees it, is C_Q = eQV_zz/h, where V_zz is the largest principal value in size of the electric field gradient at the nucleus, with the atoms at rest and no spin. η is that tensor's asymmetry, from 0 to 1, and near 1 the sign of C_Q means little. Q is 2.85783 for ²H, −25.58 for ¹⁷O, 772 for ¹¹⁵In, 107 for ⁷¹Ga and 122 for ⁶⁷Zn, in mb (Pyykkö, Mol. Phys. 116, 1328, 2018), the last good to 8%. The cores are frozen, so their polarisation is left out. The atoms described are any H, any hydroxyl's O, the nearest metal to any H on metal and, where electrons are trapped, the nearby metal or pair of metals whose spheres gain most s electrons in r²SCAN. Beside an H, those must also match the metals that hold the electrons in our DFT code. If that leaves no O or no metal, the most changed one is added, which is that within 4 Å whose 1s level the defect moves most, up or down. In, Ga and Zn count as bonded to O within 2.65, 2.35 and 2.5 Å, and to H within 2.45, 2.2 and 2.25, and H to O within 1.3.", "film's_making": "The film is modelled by 7 cubic, periodic and stoichiometric cells of 153 atoms, with no surface and no hydrogen of their own. A learned potential cooled each from a melt, at 30 K/ps from 1,900 to 700 K, at no pressure. Most compositions were cooled more slowly, but those like this one then tend to crystallise. 3 more of this film's cells were dropped for beginning to crystallise. r²SCAN relaxed the cells to zero pressure, though a cube keeps a shear stress of about 1 GPa, and aged them: it put a vacancy (neutral, and +2) or a proton at each O, or a hydride beside each metal atom, relaxed, undid that and relaxed again, and kept any form that was over 0.04 eV lower with no O–O or metal–metal bond. A wider search can still find lower ones. A sputtered or ALD film isn't made so, and its structure may differ.", "known_errors": "Against PySCF's r²SCAN with all electrons in 11 small molecules, the gradients at In, Ga and Zn were on average 10 to 12% too small with the usual potentials, and 2 to 4% with semicore ones, which free the next s and p shells. With either they were about 4% too small at O, and 3% too large at H. In four cells of amorphous InGaZnO₄, semicore potentials raised In's by 10%, Ga's by 9% and Zn's by 4%. No value here is corrected for that. In five defects' cells with the usual potentials, a cutoff of 600 eV or four k-points moved an element's in r²SCAN by under 1% on average. No larger cell was tried, and no second code has repeated a film.", "lab_check": "Against seven measured couplings of Zn, Ga and O in crystalline oxides and hydroxides, r²SCAN's median miss was 20%, which misses our bar of 15%, LAK's 20% and HSE06's 18%. r²SCAN's were 20 to 26% too small at three Ga, 43% at the one Zn, and up to 17% too large at three O. With semicore potentials, which we tried afterwards, its median miss was 18%. We found none at In or H, or in a film.", "series": "Quadrupole couplings: single H atoms in oxygen vacancies in amorphous In–Zn oxide (In:Zn = 1:3)", "cell": {"name": "cell 2, site 141", "atoms_with_no_defect": "In18 Zn54 O81", "side_Å": 12.27, "film's_density_g/cm³": 6.03}, "charge": "+1", "hydrogen_is": "H on metal", "metals_about_the_vacant_site_in_the_perfect_film": "InZn3", "atoms_within_4_Å_of_the_defect_or_described_below,_by_their_numbers_in_this_cell,_xyz_in_Å": "the vacant site: 0.24 -0.31 0.03; H 152: 0.00 0.00 0.00; Zn 56: 0.32 1.54 0.61; Zn 32: -1.78 -0.24 -0.05; In 6: 1.66 -0.22 -1.81; Zn 18: 1.14 -2.14 1.27; O 136: 2.66 -0.99 -0.13; O 143: -2.07 -0.40 1.91; O 91: -2.45 1.21 -1.11; O 90: 0.47 -1.86 -2.58; Zn 61: 2.90 0.04 1.54; O 137: 0.10 3.06 -0.56; O 128: 2.17 1.81 1.34; O 120: 0.50 1.15 -3.00; O 133: -0.53 2.52 2.10; O 150: -2.83 -1.65 -0.93; O 142: 2.14 -1.35 2.70; Zn 30: -1.36 0.93 3.12; O 76: -0.38 -3.05 2.20; Zn 34: 0.78 -3.45 -1.56; O 77: 2.78 1.71 -1.51; O 86: 1.45 -3.69 0.24; Zn 57: -1.48 1.34 -3.04; Zn 31: -1.90 3.03 -0.70; In 15: -1.75 -2.18 -2.69; O 121: -1.20 -3.80 -1.20; In 5: 1.23 3.02 -2.31", "nuclei": [{"nucleus": "²H of atom 152", "is": "an H on metal", "neighbours_(and_how_many_O_each_metal_has)": "Zn at 1.69 Å (3 O), Zn at 1.79 Å (3 O); nearest O at 2.84 and 2.84 Å", "C_Q_MHz": {"r²SCAN": 0.036, "LAK": 0.036, "HSE06": 0.037}, "η": {"r²SCAN": 0.94, "LAK": 0.97, "HSE06": 0.94}}, {"nucleus": "¹⁷O of atom 136", "is": "the most changed O within 4 Å", "neighbours_(and_how_many_O_each_metal_has)": "Zn at 1.97 Å (4 O), Zn at 1.98 Å (4 O), In at 2.09 Å (5 O), Zn at 2.37 Å (4 O)", "from_the_defect_Å": 2.52, "in_the_perfect_film": "Zn at 1.89 Å (4 O), Zn at 1.93 Å (4 O), In at 2.10 Å (6 O)", "moved_from_there_Å": 0.56, "in_the_perfect_film_in_r²SCAN": {"C_Q_MHz": 4.88, "η": 0.41}, "C_Q_MHz": {"r²SCAN": 3.88, "LAK": 3.72, "HSE06": 4.0}, "η": {"r²SCAN": 0.67, "LAK": 0.66, "HSE06": 0.71}}, {"nucleus": "⁶⁷Zn of atom 56", "is": "the nearest metal to an H on metal", "neighbours": "O at 1.93, 1.98 and 2.00 Å; H at 1.69 Å; nearest metal Zn at 2.83 Å", "from_the_defect_Å": 1.69, "in_the_perfect_film": "O at 1.95, 1.95, 2.00 and 2.02 Å; nearest metal Zn at 2.90 Å", "moved_from_there_Å": 0.09, "in_the_perfect_film_in_r²SCAN": {"C_Q_MHz": -14.6, "η": 0.82}, "C_Q_MHz": {"r²SCAN": 9.2, "LAK": 9.5, "HSE06": 9.7}, "η": {"r²SCAN": 0.42, "LAK": 0.43, "HSE06": 0.46}}], "other_atoms_within_4_Å": {"columns": "the atom (and its neighbours), its distance from the defect in Å, C_Q in MHz in the perfect film in r²SCAN, the same here in r²SCAN, LAK and HSE06, and η here in r²SCAN", "rows": ["Zn 32 (3 O and 1 H, was 4 O) 1.79 13.8 22.7 23.0 23.0 0.54", "In 6 (5 O, was 6 O) 2.32 157 202 201 215 0.75", "Zn 18 (4 O) 2.39 12.1 40.1 41.0 40.6 0.64", "O 143 (InZn3) 2.84 -2.31 -2.30 -2.23 -2.36 0.29", "O 91 (Zn4) 2.95 -1.79 -1.85 -1.75 -1.90 0.41", "O 90 (In3Zn) 3.04 -1.53 -2.21 -2.02 -2.43 0.67", "Zn 61 (4 O) 3.08 8.1 11.7 11.9 11.9 0.87", "O 137 (InZn3) 3.11 -1.74 -1.89 -1.75 -2.09 0.85", "O 128 (InZn3) 3.13 -1.35 -1.27 -1.30 -1.23 0.15", "O 120 (In2Zn2) 3.25 1.35 1.44 1.39 -1.51 0.93", "O 133 (InZn4) 3.32 2.41 2.33 2.32 2.33 0.65", "O 150 (InZn3) 3.40 3.06 3.06 2.91 3.20 0.57", "O 142 (InZn3) 3.44 -1.27 1.47 1.37 1.58 0.56", "Zn 30 (4 O) 3.52 20.7 21.0 21.4 21.3 0.62", "O 76 (Zn4) 3.55 1.77 0.95 0.97 0.95 0.50", "Zn 34 (4 O) 3.55 -19.9 -21.7 -21.9 -22.5 0.90", "O 77 (In3Zn) 3.59 1.61 -1.15 -1.09 -1.23 0.63", "O 86 (Zn4) 3.59 -1.76 -1.32 -1.23 -1.35 0.61", "Zn 57 (5 O) 3.64 19.1 17.2 17.7 17.4 0.61", "Zn 31 (4 O) 3.64 19.3 18.2 18.6 18.4 0.87", "In 15 (6 O, was 5 O) 3.85 271 268 265 281 0.43", "O 121 (InZn4) 3.98 -1.64 1.61 1.51 1.71 0.95", "In 5 (5 O) 4.00 137 164 164 174 0.63"]}, "run_times": ["r²SCAN ground state, with core levels and field gradients, in VASP, 2 runs (153 atoms): 330 to 607 s each on 16 vCPUs (Intel Xeon).", "LAK ground state, with core levels and field gradients, in VASP (153 atoms): 533 s on 16 vCPUs (AMD EPYC).", "HSE06 ground state, with core levels and field gradients, in VASP (153 atoms): 2,608 s on 16 vCPUs (AMD EPYC)."]}